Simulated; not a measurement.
{"formula": "Dy8Rh5C12", "space_group": "C2/m", "property": "orbital make-up of the electronic states", "method": {"name": "r²SCAN, with Löwdin's projections of the states", "program": "our DFT code", "known_error": "In our tests on 61 crystals, our DFT code and VASP agreed within 0.05 eV on a centre and 1 point on a share nine times in ten, but another choice of orbitals often changes a share by 10 to 60% of itself, and typically moves a centre by 0.1 eV, or by 0.3 for an early metal's d and 0.7 for a metal's p."}, "notes": ["Our DFT code projects the states on free atoms' orbitals, made orthogonal by Löwdin's method, and our own script averages over energy, so counts and shares are approximate.", "A shell's centre is the mean energy of the middle 80% of its filled states, over all its element's atoms, and its marks are the means around their 10% and 90% points. Its count includes its share of the bonds, so a formally empty shell has one too.", "Energies are from the Fermi level, and states are counted down to −12 eV, or −17 for Dy 5d and C 2p. A shell may have gaps between its marks, so its centre is a mean and needn't be a level. Weight in a distant band can pull a mark far out, and the centre too.", "Densities of states are of both spins, and are converged to about 5%, except beside narrow peaks and in dips. Those at the Fermi level are averaged over about 0.1 eV, so beside a steep edge they take in its tail.", "The rest of the states lies in shells that aren't named, such as most elements' outer s, or in no orbital, as between the atoms. Most metals' empty p shells aren't projected on, so their neighbours' counts and shares take in part of that weight.", "The d shell of Dy is wide enough to take in part of the neighbours' states, so its weight in the filled states and at the Fermi level can be too high.", "The remaining notes are on the crystal's structure and ground state.", "Dy is calculated as trivalent, with its 4f electrons held in the core, so their moment and levels are left out. Its PAW file is pslibrary's, regenerated with an added f projector that was set by agreement with VASP."], "structure": {"cell": {"a": 27.802, "b": 3.542, "c": 7.37, "beta": 93.73}, "sites": [["Dy", "4i", 0.2938, 0, 0.882], ["Dy", "4i", 0.3005, 0, 0.3913], ["Dy", "4i", 0.412, 0, 0.1722], ["Dy", "4i", 0.4532, 0, 0.7068], ["Rh", "2a", 0, 0, 0], ["Rh", "4i", 0.1093, 0, 0.4886], ["Rh", "4i", 0.1165, 0, 0.126], ["C", "4i", 0.0229, 0, 0.7551], ["C", "4i", 0.048, 0, 0.6137], ["C", "4i", 0.159, 0, 0.8788], ["C", "4i", 0.1681, 0, 0.3461], ["C", "4i", 0.2071, 0, 0.8697], ["C", "4i", 0.2161, 0, 0.3667]], "relaxed_in": "r²SCAN", "starting_structure": "a calculated one from the Materials Project"}, "values": {"filled_shells": {"Dy 5d": {"electrons_per_atom": 1.9, "centre_eV": -3.56, "lower_mark_eV": -9.4, "upper_mark_eV": -0.7}, "Rh 4d": {"electrons_per_atom": 8.2, "centre_eV": -2.68, "lower_mark_eV": -5.4, "upper_mark_eV": -1.2}, "C 2p": {"electrons_per_atom": 3.1, "centre_eV": -5.22, "lower_mark_eV": -10.3, "upper_mark_eV": -1.9}}, "states_at_the_fermi_level_per_eV_per_atom": 0.2, "mean_states_per_eV_per_atom_in_ranges_from_the_fermi_level": {"−1.5 to 0 eV": 0.34, "−0.3 to 0 eV": 0.23, "0 to 0.3 eV": 0.25, "0 to 1.5 eV": 0.34}, "shares_at_the_fermi_level_percent": {"Dy 5d": 37, "C 2p": 27, "Rh 4d": 23, "the rest": 12}, "states_at_the_fermi_level_per_eV_per_atom_of_its_element": {"Dy 5d": 0.23, "Rh 4d": 0.24, "C 2p": 0.11}}, "ground_state": {"method": "r²SCAN", "program": "our DFT code", "energy_above_hull_meV_per_atom": 0, "magnetic_order_without_4f_moments": "none"}, "notes_on_the_results": {"notes": ["Within 1.5 eV of the Fermi level the density of states, per eV and atom and averaged over about 0.1 eV, is highest (0.67) at the lower end of that range. Within 1.5 eV of the Fermi level it is lowest (0.20) at the Fermi level."]}, "run_times": {"this_property": ["Our DFT code, r²SCAN single point with density of states (25 atoms, 500 k-points, 3,249-point k-mesh for the density of states): 9.8 min on 16 vCPUs (Intel Xeon)."]}}